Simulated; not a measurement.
{"series": "Ions by the loss of tBu from Al(tBu)Clₙ, in the gas", "what_changes": "the number of Cl ligands, n", "about": "These values are gathered from the members' own records, and the series may have further members that aren't given here. A pair of members is compared in the methods that have both. The methods disagree on it if two put it in opposite orders, each by more than any stated margin, and it's otherwise too close to tell if one is within that margin. Signs are counted likewise. A percentage is null where the mean size is within the margin. Agreement between methods doesn't show that they're right.", "quantities": [{"quantity": "the threshold at 0 K of dissociative attachment, with the electron on what is lost, in eV", "methods_and_checks": ["A threshold is the least energy that an electron has to bring for the parts at rest, with no barrier or resonance calculated, and a negative one means that the step gives out energy. Single points in PySCF, in a triple-zeta basis with diffuse functions (quadruple zeta for CCSD(T)), on ωB97X-D3(BJ) structures, with a shared spin–orbit shift and, unless the value is vertical, zero-point energy. A member may never have been made. Each ion has the lowest form that any start reached. Other isomers weren't searched for, and may lie lower. Thresholds of attachment aren't checked against measurements."], "members": [{"member": "e⁻ + Al(tBu) → Al + tBu⁻", "ωB97M-V": 2.65, "PBE0-D3(BJ)": 2.54, "r²SCAN-D4": 2.37, "B2GP-PLYP-D3(BJ)": 2.58, "CCSD(T)": 2.52}, {"member": "e⁻ + Al(tBu)Cl2 → AlCl2 + tBu⁻", "ωB97M-V": 3.23, "PBE0-D3(BJ)": 3.05, "r²SCAN-D4": 2.88, "B2GP-PLYP-D3(BJ)": 3.12, "CCSD(T)": 3.09}], "agreement": {"margin": 0.05, "all methods": {"on_each_member's_sign": {"agree": 2, "disagree": 0}, "on_each_pair's_order": {"agree": 1, "disagree": 0}}, "PBE0-D3(BJ) against ωB97M-V": {"on_each_member's_sign": {"agree": 2, "disagree": 0}, "on_each_pair's_order": {"agree": 1, "disagree": 0}, "mean_difference": -0.145, "mean_absolute_difference_as_percent_of_the_mean_size": 4.9, "mean_absolute_difference_in_changes_between_members_as_percent_of_their_mean_size": 12.1}, "r²SCAN-D4 against ωB97M-V": {"on_each_member's_sign": {"agree": 2, "disagree": 0}, "on_each_pair's_order": {"agree": 1, "disagree": 0}, "mean_difference": -0.315, "mean_absolute_difference_as_percent_of_the_mean_size": 10.7, "mean_absolute_difference_in_changes_between_members_as_percent_of_their_mean_size": 12.1}, "B2GP-PLYP-D3(BJ) against ωB97M-V": {"on_each_member's_sign": {"agree": 2, "disagree": 0}, "on_each_pair's_order": {"agree": 1, "disagree": 0}, "mean_difference": -0.09, "mean_absolute_difference_as_percent_of_the_mean_size": 3.1, "mean_absolute_difference_in_changes_between_members_as_percent_of_their_mean_size": 6.9}, "CCSD(T) against ωB97M-V": {"on_each_member's_sign": {"agree": 2, "disagree": 0}, "on_each_pair's_order": {"agree": 1, "disagree": 0}, "mean_difference": -0.135, "mean_absolute_difference_as_percent_of_the_mean_size": 4.6, "mean_absolute_difference_in_changes_between_members_as_percent_of_their_mean_size": 1.7}}}, {"quantity": "the threshold at 0 K of dissociative ionisation, in eV", "methods_and_checks": ["A threshold is the least energy that an electron has to bring for the parts at rest, with no barrier or resonance calculated, and a negative one means that the step gives out energy. Single points in PySCF, in a triple-zeta basis with diffuse functions (quadruple zeta for CCSD(T)), on ωB97X-D3(BJ) structures, with a shared spin–orbit shift and, unless the value is vertical, zero-point energy. A member may never have been made. Each ion has the lowest form that any start reached. Other isomers weren't searched for, and may lie lower. The check that follows covers only the members that are marked as within it. On 16 measured thresholds of dissociative ionisation (of halomethanes, three hydrides and three carbonyls), ωB97M-V is off by a mean of 0.25 eV (2.1%), which passes the limit of 3% that was set beforehand, as do its trends."], "members": [{"member": "e⁻ + Al(tBu) → Al⁺ + tBu + 2 e⁻", "ωB97M-V": 8.17, "PBE0-D3(BJ)": 8.38, "r²SCAN-D4": 8.3, "B2GP-PLYP-D3(BJ)": 8.32, "CCSD(T)": 8.47}, {"member": "e⁻ + Al(tBu)Cl2 → AlCl2⁺ + tBu + 2 e⁻", "ωB97M-V": 10.82, "PBE0-D3(BJ)": 10.74, "r²SCAN-D4": 10.6, "B2GP-PLYP-D3(BJ)": 10.79, "CCSD(T)": 10.89}], "agreement": {"margin": 0.05, "all methods": {"on_each_member's_sign": {"agree": 2, "disagree": 0}, "on_each_pair's_order": {"agree": 1, "disagree": 0}}, "PBE0-D3(BJ) against ωB97M-V": {"on_each_member's_sign": {"agree": 2, "disagree": 0}, "on_each_pair's_order": {"agree": 1, "disagree": 0}, "mean_difference": 0.065, "mean_absolute_difference_as_percent_of_the_mean_size": 1.5, "mean_absolute_difference_in_changes_between_members_as_percent_of_their_mean_size": 10.9}, "r²SCAN-D4 against ωB97M-V": {"on_each_member's_sign": {"agree": 2, "disagree": 0}, "on_each_pair's_order": {"agree": 1, "disagree": 0}, "mean_difference": -0.045, "mean_absolute_difference_as_percent_of_the_mean_size": 1.8, "mean_absolute_difference_in_changes_between_members_as_percent_of_their_mean_size": 13.2}, "B2GP-PLYP-D3(BJ) against ωB97M-V": {"on_each_member's_sign": {"agree": 2, "disagree": 0}, "on_each_pair's_order": {"agree": 1, "disagree": 0}, "mean_difference": 0.06, "mean_absolute_difference_as_percent_of_the_mean_size": 0.9, "mean_absolute_difference_in_changes_between_members_as_percent_of_their_mean_size": 6.8}, "CCSD(T) against ωB97M-V": {"on_each_member's_sign": {"agree": 2, "disagree": 0}, "on_each_pair's_order": {"agree": 1, "disagree": 0}, "mean_difference": 0.185, "mean_absolute_difference_as_percent_of_the_mean_size": 1.9, "mean_absolute_difference_in_changes_between_members_as_percent_of_their_mean_size": 8.7}}}, {"quantity": "the threshold at 0 K of dissociative attachment, with the electron on what remains, in eV", "methods_and_checks": ["A threshold is the least energy that an electron has to bring for the parts at rest, with no barrier or resonance calculated, and a negative one means that the step gives out energy. Single points in PySCF, in a triple-zeta basis with diffuse functions (quadruple zeta for CCSD(T)), on ωB97X-D3(BJ) structures, with a shared spin–orbit shift and, unless the value is vertical, zero-point energy. A member may never have been made. Each ion has the lowest form that any start reached. Other isomers weren't searched for, and may lie lower. Thresholds of attachment aren't checked against measurements."], "members": [{"member": "e⁻ + Al(tBu) → Al⁻ + tBu", "ωB97M-V": 2.19, "PBE0-D3(BJ)": 1.79, "r²SCAN-D4": 1.56, "B2GP-PLYP-D3(BJ)": 2.13, "CCSD(T)": 2.07}, {"member": "e⁻ + Al(tBu)Cl2 → AlCl2⁻ + tBu", "ωB97M-V": 0.66, "PBE0-D3(BJ)": 0.58, "r²SCAN-D4": 0.56, "B2GP-PLYP-D3(BJ)": 0.73, "CCSD(T)": 0.72}], "agreement": {"margin": 0.05, "all methods": {"on_each_member's_sign": {"agree": 2, "disagree": 0}, "on_each_pair's_order": {"agree": 1, "disagree": 0}}, "PBE0-D3(BJ) against ωB97M-V": {"on_each_member's_sign": {"agree": 2, "disagree": 0}, "on_each_pair's_order": {"agree": 1, "disagree": 0}, "mean_difference": -0.24, "mean_absolute_difference_as_percent_of_the_mean_size": 16.8, "mean_absolute_difference_in_changes_between_members_as_percent_of_their_mean_size": 20.9}, "r²SCAN-D4 against ωB97M-V": {"on_each_member's_sign": {"agree": 2, "disagree": 0}, "on_each_pair's_order": {"agree": 1, "disagree": 0}, "mean_difference": -0.365, "mean_absolute_difference_as_percent_of_the_mean_size": 25.6, "mean_absolute_difference_in_changes_between_members_as_percent_of_their_mean_size": 34.6}, "B2GP-PLYP-D3(BJ) against ωB97M-V": {"on_each_member's_sign": {"agree": 2, "disagree": 0}, "on_each_pair's_order": {"agree": 1, "disagree": 0}, "mean_difference": 0.005, "mean_absolute_difference_as_percent_of_the_mean_size": 4.6, "mean_absolute_difference_in_changes_between_members_as_percent_of_their_mean_size": 8.5}, "CCSD(T) against ωB97M-V": {"on_each_member's_sign": {"agree": 2, "disagree": 0}, "on_each_pair's_order": {"agree": 1, "disagree": 0}, "mean_difference": -0.03, "mean_absolute_difference_as_percent_of_the_mean_size": 6.3, "mean_absolute_difference_in_changes_between_members_as_percent_of_their_mean_size": 11.8}}}]}